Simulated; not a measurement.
{"formula": "Rh2Zn6Ga", "space_group": "C2/m", "property": "plasma frequency and Fermi velocity", "method": {"name": "r²SCAN", "program": "The DFT code and BoltzTraP2 26.3.1", "known_error": "In our tests on 28 metals, its plasma frequencies missed the measured ones by 13% in the median and were mostly too high, most of all in the magnets Fe and FeSn, at 1.7 and 2.6 times the measured."}, "notes": ["BoltzTraP2 interpolated the bands from 3783 irreducible k-points. The sums over the Fermi surface are at 300 K, without spin–orbit coupling. The plasma frequency is Drude's, unscreened. All electrons are taken to have one mean free path λ, which isn't calculated. Correlations that make electrons heavier are left out."], "values": {"plasma_frequency_eV": 5.83, "rms_fermi_velocity_1e5_m_per_s": 7.89, "resistivity_times_mean_free_path_1e-16_ohm_m2": 11.8, "lowest_plasma_frequency_eV": 4.94, "highest_plasma_frequency_eV": 7.15, "resistivity_times_mean_free_path_along_best_axis_1e-16_ohm_m2": 8.47, "resistivity_times_mean_free_path_along_worst_axis_1e-16_ohm_m2": 15.6}, "structure": {"cell": {"a": 11.933, "b": 3.726, "c": 5.909, "beta": 109.67}, "sites": [["Rh", "4i", 0.4476, 0, 0.7002], ["Zn", "4i", 0.1053, 0, 0.648], ["Zn", "4i", 0.2279, 0, 0.3423], ["Zn", "4i", 0.3275, 0, 0.0017], ["Ga", "2a", 0, 0, 0]], "relaxed_in": "r²SCAN", "starting_structure": "a calculated one from the Alexandria database"}, "ground_state": {"method": "r²SCAN", "program": "dft", "energy_above_hull_meV_per_atom": 51, "magnetic_order": "none"}, "notes_on_the_results": {"notes": ["The plasma frequency is 7.15 eV along b, 5.15 at 8° from the normal to the bc plane and 4.94 at 8° from c, with a root mean square of 5.83. On their own k-mesh, these sums have 0.29 states per eV and atom at the Fermi level.", "The resistivity times λ is 8.47 × 10⁻¹⁶ Ω m² along b, 13.8 normal to the bc plane and 15.6 along c, with a harmonic mean of 11.8."]}, "run_times": {"this_property": ["r²SCAN single point with band energies, 8 runs (9 atoms, 432 k-points): from 11 s (bands at 180 k-points) to 34 s (bands at 1,891 k-points) on 16 vCPUs (AMD EPYC), summing to 2.6 min.", "BoltzTraP2, band interpolation and Boltzmann transport, 3 runs (9 atoms, 5 bands): from 10 s (180 irreducible k-points) to 19 s (1,334 irreducible k-points) on 4 vCPUs (AMD EPYC), summing to 40 s.", "BoltzTraP2, band interpolation and Boltzmann transport (9 atoms, 5 bands, 3,783 irreducible k-points): 40 s on 32 vCPUs (AMD EPYC).", "Together these used 66 vCPU-minutes."]}}